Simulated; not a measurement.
{"formula": "FeSn2", "space_group": "I4/mcm", "property": "vacancy", "of": {"defect": "Fe vacancy", "charge": 0}, "method": {"name": "r²SCAN supercell, relaxed in a fixed cell", "program": "dft", "known_error": "In 25 pure metals the vacancy's energy was 0.3 eV from the measured one on average and up to 1.1 eV off; no alloy or metallic compound was checked, and of magnetic compounds only two oxides, whose O vacancies were 0.3 and 0.9 eV too high."}, "notes": ["It is in an antiferromagnetic supercell of 48 atoms that repeats every 10.6 Å.", "The values leave out spin–orbit coupling.", "The remaining notes are on the crystal's structure and ground state.", "r²SCAN puts the magnetic metals Cr, Fe and Co too low in energy beside many of their compounds, so one that has been made can seem unstable, most of all where that element is among its competing phases. r²SCAN puts grey tin, the reference for Sn, about 0.1 eV per atom too far below white tin, the metal (against the real difference in Mehl et al., arXiv:2010.07168). So a metal's formation energy can be about 0.1 eV too high for each Sn atom, as our fit to measured intermetallics also finds, with a wide scatter. That changes its energy above the hull only where elemental Sn is a competing phase.", "r²SCAN can give a metal moments that are too large, or that the real one lacks, and can choose the wrong order."], "caution": "Some of these results are doubtful; see the notes after them.", "values": {"formation_energy_with_its_atom_put_in_its_element_eV": 0.68, "the_same_with_no_atom_moved_eV": 0.76, "element_as": "ferromagnetic bcc Fe (space group Im-3m)", "change_of_net_moment_muB": 2.4}, "structure": {"cell": {"a": 6.589, "c": 5.311}, "sites": [["Fe", "4a", 0, 0, 0.25], ["Sn", "8h", 0.1611, 0.6611, 0]], "relaxed_in": "r²SCAN", "starting_structure": "a measured one from the Crystallography Open Database"}, "ground_state": {"method": "r²SCAN", "program": "dft", "energy_above_hull_meV_per_atom": 124, "magnetic_order": "antiferromagnetic"}, "notes_on_the_results": {"notes": ["Relaxing moves the nearest atoms: 2 Fe by 0.06 Å outwards on average; 8 Sn by 0.03 Å inwards on average.", "A learned potential (PET-OMat) gave DFT its first guess, and found no other low minimum by pushing the atoms around this vacancy.", "The crystal lies above a mixture that has elemental Fe, so Fe's chemical potential in it may be above the element's, which would raise the energy by as much."]}, "run_times": {"this_property": ["The learned potential PET-OMat, relaxations of a supercell with a vacancy (47 atoms, 1 defect position): 25 s on 16 vCPUs (AMD EPYC).", "r²SCAN relaxation in a fixed cell, 2 runs (3×3×3 k-mesh, spin-polarised, 4 steps): 58 s (47 atoms) and 62 s (48 atoms) on 16 vCPUs (AMD EPYC).", "r²SCAN single point, 3 runs (spin-polarised): from 14 s (12 atoms, 768 k-points) to 3.5 min (47 atoms, 192 k-points) on 16 vCPUs, summing to 4.4 min.", "r²SCAN single point (12 atoms, 108 k-points, spin-polarised): 11 s on 4 vCPUs (AMD EPYC).", "Together these used 1.8 vCPU-hours.", "Its runs, timed or not, include those on the perfect crystal, but not any shared ones behind its element's energy."]}}